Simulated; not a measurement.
{"formula": "La3TaO7", "space_group": "Cmcm", "property": "dielectric response", "method": {"name": "r²SCAN perturbation theory, at 0 K", "program": "dft", "known_error": "In our tests against measurements, in r²SCAN, electronic permittivities under 5, in transition metals' compounds, were typically 10% off (4 crystals)."}, "notes": ["The indices and the reflectance, at normal incidence, hold well below the gap and above the vibrations, and the polarisability is by Clausius and Mossotti's relation. A single permittivity is a mean over directions, and the single index and the reflectance follow from the mean electronic permittivity. The principal indices are listed lowest first, and the birefringence is their spread.", "Tensors have x along a and y in the plane of a and b, and a Born tensor is that of the atom at its site's listed position, with a row for each direction of the field. An element's sites are numbered in the structure's order.", "The listed frequencies are harmonic, at Γ and transverse, with each degenerate set given once, and a negative one is imaginary. Stability away from Γ wasn't calculated.", "The values leave out spin–orbit coupling.", "The remaining notes are on the crystal's structure and ground state.", "In a wide-gap oxide of Ti, V, Nb, Ta, Mo or W, the gap in r²SCAN is typically 0 to 15% below the measured edge of absorption, by our tests."], "caution": "The crystal's structure or ground state is in some doubt; see the notes after the results.", "structure": {"cell": {"a": 11.198, "b": 7.58, "c": 7.778}, "sites": [["La", "4a", 0, 0, 0], ["La", "8g", 0.2269, 0.2982, 0.25], ["Ta", "4b", 0, 0.5, 0], ["O", "4c", 0, 0.4375, 0.25], ["O", "8g", 0.1301, 0.0246, 0.25], ["O", "16h", 0.1242, 0.315, 0.533]], "relaxed_in": "r²SCAN", "starting_structure": "a calculated one from the Materials Project"}, "values": {"static_permittivity": null, "electronic_permittivity": 4.48, "ionic_permittivity": null, "refractive_index": 2.12, "principal_refractive_indices": [2.104, 2.118, 2.128], "birefringence": 0.024, "reflectance_below_the_gap": 0.128, "electronic_polarisability_Å3_per_formula_unit": 21.2, "static_permittivity_tensor": null, "electronic_permittivity_tensor": [[4.53, 0, 0], [0, 4.42, 0], [0, 0, 4.49]], "born_charges_e": [{"site": "La1", "mean": 4.14, "tensor": [[3.76, 0, 0], [0, 3.96, 0.11], [0, 0.25, 4.71]]}, {"site": "La2", "mean": 4.26, "tensor": [[4.7, 0.35, 0], [0.19, 4.05, 0], [0, 0, 4.02]]}, {"site": "Ta", "mean": 6.95, "tensor": [[6.6, 0, 0], [0, 7.02, 0.01], [0, -0.91, 7.22]]}, {"site": "O1", "mean": -2.93, "tensor": [[-1.89, 0, 0], [0, -1.54, 0], [0, 0, -5.36]]}, {"site": "O2", "mean": -2.82, "tensor": [[-2.89, -0.01, 0], [0.08, -2.99, 0], [0, 0, -2.58]]}, {"site": "O3", "mean": -2.76, "tensor": [[-3.02, 1.11, -0.2], [1.11, -2.89, 0.17], [-0.29, 0.16, -2.36]]}], "infrared_active_frequencies_cm-1": [-32, -4, 81, 83, 91, 111, 120, 124, 149, 183, 188, 207, 217, 244, 263, 263, 270, 303, 307, 316, 326, 391, 407, 435, 436, 446, 526, 527, 582], "permittivity_that_each_adds": null, "other_optical_frequencies_cm-1": [76, 84, 110, 117, 120, 123, 129, 149, 168, 175, 185, 218, 225, 230, 270, 296, 300, 301, 323, 349, 355, 369, 371, 406, 435, 446, 448, 451, 506, 545, 594, 620, 715, 843], "highest_polar_longitudinal_frequency_cm-1": 682}, "ground_state": {"method": "r²SCAN", "program": "dft", "energy_above_hull_meV_per_atom": 0, "magnetic_order": "none"}, "notes_on_the_results": {"notes": ["The static permittivity is too unsure to count as a result. A vibration at Γ is imaginary, at 32i cm⁻¹, so in r²SCAN the crystal would distort, unless zero-point motion or heat holds it. The ions' response holds only at a minimum. Moving the atoms along the vibration at 32i cm⁻¹ would lower the space group to Cmc2_1. From the electrons and the real vibrations alone, the static permittivity would be 29.4 along a, 32.4 along b and 32.8 along c, with a mean of 31.5.", "The lowest optical vibration's kinetic energy is 87% La and 12% O, and the highest one's 100% O.", "By site, the lowest vibration's kinetic energy is 87% La1 and 12% O3.", "The structure's symmetry forbids piezoelectricity.", "The remaining notes are on the crystal's structure and ground state.", "Learned potentials relaxed some other structures of this formula and put them higher, and DFT didn't calculate them, so one may still be lower."]}, "run_times": {"this_property": ["r²SCAN DFPT Γ-point phonons, permittivity and Born charges with their ground state (22 atoms, 36 k-points, 192-point k-mesh for the field's response in a reduced basis): 6.5 min on 16 vCPUs (AMD EPYC)."]}}